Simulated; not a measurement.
{"formula": "Tl3ScSb2S6", "space_group": "C2/m", "property": "relaxed structure and formation energy", "method": {"name": "r²SCAN+rVV10", "program": "our DFT code"}, "notes": ["A learned potential took the relaxation's first steps, and DFT finished it. No distortion of lower symmetry was looked for, except any that an order of spins or orbitals brings, so the crystal may be unstable against one.", "The values with spin–orbit coupling rest on a further run, with no atom moved. All the others leave it out. In our tests on six compounds, our DFT code and VASP differed by 0.01 eV per atom on average in the coupling's effect on the formation energy.", "The hull is built from a list of measured and predicted phases of these elements, in the same method. Most of those were relaxed by a learned potential and then loosely by DFT, which in a few left the potential's cell as it was.", "In our tests the cohesive energies of 22 transition metals missed by 0.4 eV per atom on average, and a compound carries its elements' errors in proportion.", "Without spin–orbit coupling, which lowers free atoms of Tl, Pb, Bi and Po, the cohesive energy is too high.", "A label such as Tl1 counts that element's sites, in the structure's order.", "Our list of phases has no other structure of this formula, so none was compared.", "Without spin–orbit coupling, a narrow gap in r²SCAN+rVV10 of a compound of Sb, Te, Hg or Tl can be too wide as well as too narrow.", "With spin–orbit coupling a gap in r²SCAN+rVV10 is usually too narrow, so it needn't be nearer the real one than the gap without."], "structure": {"cell": {"a": 6.817, "b": 11.788, "c": 7.696, "beta": 107.11}, "sites": [["Tl", "2a", 0, 0, 0], ["Tl", "4g", 0, 0.3313, 0], ["Sc", "2d", 0, 0.5, 0.5], ["Sb", "4h", 0, 0.1668, 0.5], ["S", "4i", 0.2481, 0, 0.7005], ["S", "8j", 0.225, 0.3404, 0.6974]], "relaxed_in": "r²SCAN+rVV10", "before_relaxation": {"source": "a calculated one from the Alexandria database", "space_group": "C2/m", "cell": {"a": 6.896, "b": 11.937, "c": 7.766, "beta": 107.18}, "sites": [["Tl", "2a", 0, 0, 0], ["Tl", "4g", 0, 0.3316, 0], ["Sc", "2d", 0, 0.5, 0.5], ["Sb", "4h", 0, 0.1667, 0.5], ["S", "4i", 0.2475, 0, 0.6978], ["S", "8j", 0.2244, 0.3406, 0.6956]]}}, "values": {"formation_energy_eV_per_atom": -0.791, "energy_above_hull_meV_per_atom": 25, "cohesive_energy_eV_per_atom": 3.73, "band_gap_eV": 0.91, "gap_is_direct": false, "least_direct_gap_eV": 0.93, "density_g_per_cm3": 6.15, "volume_Å3_per_atom": 24.62, "magnetic_order": "none", "formation_energy_with_spin_orbit_eV_per_atom": -0.749, "band_gap_with_spin_orbit_eV": 0.77, "least_direct_gap_with_spin_orbit_eV": 0.79, "dimensions_of_bonding": 3, "is_polar": false, "nearest_neighbours_Å": {"Sc–S": 2.61, "Sb–S": 2.73, "Tl–S": 3.14}, "neighbours": {"Tl1": "6 S (4 at 3.15 and 2 at 3.24 Å) [TlS₆ octahedron, angles 73 to 107°]", "Tl2": "6 S (4 at 3.14 and 2 at 3.23 Å) [TlS₆ octahedron, angles 73 to 104°]", "Sc": "6 S (4 at 2.61 and 2 at 2.62 Å) [ScS₆ octahedron]", "Sb": "6 S (2 at 2.73, 2 at 2.74 and 2 at 2.75 Å) [SbS₆ octahedron, angles 83 to 94°]", "S1": "1 Sc at 2.62 Å, 2 Sb at 2.75 Å and 3 Tl (2 at 3.14 and 1 at 3.24 Å)", "S2": "1 Sc at 2.61 Å, 2 Sb at 2.73 and 2.74 Å and 3 Tl (1 at 3.14, 1 at 3.15 and 1 at 3.23 Å)"}, "shortest_distances_of_other_pairs_Å": {"Tl–Tl": 3.91, "Sc–Sb": 3.93, "Sb–Sb": 3.93}, "lowest_mixture_of_other_formulas": [{"formula": "TlSbS2", "space_group": "P-1", "share_of_atoms": 0.667, "formation_energy_eV_per_atom": -0.419}, {"formula": "TlScS2", "space_group": "P6_3/mmc", "share_of_atoms": 0.333, "formation_energy_eV_per_atom": -1.608, "structure_is_from": "the Materials Project"}], "energy_above_that_mixture_meV_per_atom": 25}, "notes_on_the_results": {"notes": ["Through its 6 S, each Tl shares edges with 6 Tl, 2 Sc and 4 Sb, and corners with 2 Sc and 4 Sb. Through its 6 S, Sc shares edges with 6 Tl and 6 Sb, and corners with 6 Tl. Through its 6 S, Sb shares edges with 6 Tl, 3 Sc and 3 Sb, and corners with 6 Tl.", "The formation energy is relative to hcp Tl, hcp Sc (ferromagnetic in r²SCAN+rVV10, unlike the real metal; the moments lower that metal by about 40 meV per Sc atom), rhombohedral Sb and orthorhombic S₈.", "No moments survive from a start with parallel spins.", "The band gap is indirect, from the zone-boundary point k = (0, 1, 0) to the zone-boundary point k = (0.5, 0.5, −0.5). The least direct gap lies at the zone-boundary point k = (0, 1, 0). Here k is in the reciprocal axes of the conventional cell."], "on_the_method": {"known_error": "On compounds with a large volume per atom in our tests, it missed measured formation enthalpies by 0.06 eV per atom and volumes by 1.7% on average. Its competing phases and elements may have used any of our builds. Put on one zero, their energies agreed within 0.13 meV per atom in nine of ten, but about one magnetic run in fifty ended in another state."}}, "run_times": {"relaxation_and_ground_state": ["The learned potential PET-MAD, first guess at the structure, which DFT may not use (12 atoms): 13 s on 4 vCPUs (AMD EPYC).", "Our DFT code, r²SCAN+rVV10 single point, 2 runs (12 atoms): 8 s (45 k-points) and 26 s (32 k-points, spin-polarised) on 4 vCPUs (Intel Xeon).", "Our DFT code, r²SCAN+rVV10 relaxation, 2 runs (12 atoms): 14 s (160 k-points, 2 steps) and 23 s (63 k-points, 6 steps) on 16 vCPUs (Intel Xeon).", "Our DFT code, r²SCAN+rVV10 single point with band energies, 3 runs (12 atoms, 84 k-points): from 5 s (bands at 17 k-points) to 18 s (bands at 150 k-points) on 16 vCPUs, summing to 32 s.", "Our DFT code, r²SCAN+rVV10+SOC single point with band energies, 2 runs (12 atoms, 45 k-points): 12 s (bands at 9 k-points) and 17 s (with a search for the band edges over many further k-points) on 16 vCPUs (Intel Xeon).", "Together these used 29 vCPU-minutes."]}}